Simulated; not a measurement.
{"formula": "C12H16N6NiO2S2", "space_group": "P-1", "property": "effective masses", "method": {"name": "r²SCAN+rVV10 without spin–orbit coupling or phonons, as the bare bands' conductivity masses, averaged over each edge's carriers at 300 K", "program": "The DFT code and BoltzTraP2 26.3.1"}, "notes": ["A carrier's mass is the harmonic mean over directions.", "The distance to the next band is the least at one k-point, among the states within 0.1 eV of the edge.", "A density-of-states mass is that of one band with both spins which would hold as many carriers.", "The moments are held in their order, which a real crystal may have lost at 300 K. Another order, even of nearly the same energy, can halve or double a heavy mass.", "Values are capped at 50 mₑ. A heavier mass is only rough, and the interpolation's noise can make it far too light.", "Coordinates of k are in the reciprocal axes of the conventional cell.", "The remaining notes are on the crystal's structure and ground state.", "Without a U, the gap in r²SCAN+rVV10 of a compound with moments on an open d shell can be several times too narrow.", "r²SCAN+rVV10 can choose the wrong magnetic order, or give one to a crystal that really has none."], "caution": "Some of these results are doubtful; see the notes after them.", "values": {"electron_mass_mₑ": 6.0, "electron_masses_by_direction_mₑ": {"at 22° from a": 3.4, "at 14° from b": 5.4, "at 3° from the normal to the ab plane": "over 50"}, "electron_density_of_states_mass_mₑ": 4.9, "effective_density_of_conduction_states_at_300_K_per_cm3": 2.7e+20, "conduction_bottom_at": "zone-boundary point k = (0.5, 0.5, 0.5)", "distance_to_the_next_conduction_band_of_its_spin_eV": 0.3, "distance_to_the_conduction_bottom_of_the_other_spin_eV": 0.03, "hole_mass_mₑ": 7.0, "hole_masses_by_direction_mₑ": {"at 6° from [11−1]": 3.4, "at 5° from [1−10]": 13, "at 9° from [101]": 17}, "hole_density_of_states_mass_mₑ": 9.3, "effective_density_of_valence_states_at_300_K_per_cm3": 7.1e+20, "valence_top_at": "zone-boundary point k = (0.5, 0, 0)", "distance_to_the_next_valence_band_of_its_spin_eV": 0.03, "distance_to_the_valence_top_of_the_other_spin_eV": 0.0}, "structure": {"cell": {"a": 6.853, "b": 7.797, "c": 9.025, "alpha": 63.7, "beta": 68.02, "gamma": 81.92}, "sites": [["Ni", "1a", 0, 0, 0], ["C", "2i", 0.1313, 0.5974, 0.1777], ["C", "2i", 0.2099, 0.2632, 0.3682], ["C", "2i", 0.2111, 0.4173, 0.1947], ["C", "2i", 0.2203, 0.6994, 0.8805], ["C", "2i", 0.2926, 0.5187, 0.8976], ["C", "2i", 0.4277, 0.1962, 0.6965], ["O", "2i", 0.1279, 0.0209, 0.1677], ["N", "2i", 0.1354, 0.7365, 0.0224], ["N", "2i", 0.2567, 0.1368, 0.7926], ["N", "2i", 0.2874, 0.3788, 0.053], ["H", "2i", 0.0603, 0.6288, 0.2919], ["H", "2i", 0.0745, 0.1649, 0.4281], ["H", "2i", 0.1947, 0.9169, 0.242], ["H", "2i", 0.2021, 0.3222, 0.4593], ["H", "2i", 0.2205, 0.1353, 0.1122], ["H", "2i", 0.2255, 0.814, 0.7543], ["H", "2i", 0.3508, 0.1786, 0.351], ["H", "2i", 0.355, 0.4866, 0.7833], ["S", "2i", 0.3364, 0.719, 0.4386]], "relaxed_in": "r²SCAN+rVV10", "starting_structure": "a measured one from the Crystallography Open Database"}, "ground_state": {"method": "r²SCAN+rVV10", "program": "dft", "energy_above_hull_meV_per_atom": 201, "magnetic_order": "ferromagnetic", "kind_of_order_is_decided_in_this_method": false}, "notes_on_the_results": {"notes": ["Electrons, whose edge lies at the zone-boundary point k = (0.5, 0.5, 0.5): 3.39 mₑ at 22° from a, 5.39 at 14° from b and 63 at 3° from the normal to the ab plane, with a harmonic mean of 6.05. Their density-of-states mass, that of one band with both spins which would hold as many carriers as all their valleys do, is 4.90 mₑ. At the edge's own wavevector, the next band of its spin lies 0.51 eV higher. Among the states within 0.1 eV of the edge, that vertical distance falls to about 0.30 eV. The other spin's edge lies about 0.03 eV higher.", "The remaining notes are on the crystal's structure and ground state.", "Its volume ends 7% smaller than in the measured structure from which it began. The calculation leaves out thermal and zero-point expansion.", "The magnetic order is undecided, since the lowest states are too close to rank with confidence."], "on_the_method": {"known_error": "We have no test on magnets or on crystals of molecules or on bands as narrow as its electrons' and holes', whose masses depend strongly on the functional, and whose real carriers often hop as small polarons."}}, "run_times": {"this_property": ["r²SCAN+rVV10 single point with band energies, 6 runs (39 atoms, 112 k-points, spin-polarised): from 28 s (bands at 1 k-point) to 59 s (bands at 320 k-points) on 16 vCPUs (AMD EPYC), summing to 4.5 min.", "BoltzTraP2, band interpolation and Boltzmann transport (39 atoms, 12 bands, 476 irreducible k-points): 10 s on 4 vCPUs (AMD EPYC).", "Together these used 73 vCPU-minutes."]}}